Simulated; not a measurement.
{"formula": "VPd3Cu2", "space_group": "P4/mmm", "property": "electric field gradients and quadrupole couplings", "method": {"name": "r²SCAN", "program": "our DFT code", "known_error": "In our tests on 74 crystals, none a known magnet or with a U, 83 quadrupole couplings lay typically 10% from the measured ones, but small ones can be far off, and in four salts with nearly degenerate d orbitals Fe's Mössbauer splittings were mostly 1.6 to 3 times too large."}, "notes": ["The gradients are for atoms at rest. Vzz is the tensor's principal value of largest size. A coupling is the size of eQVzz/h, for the isotope's tabulated quadrupole moment Q (Stone, IAEA, INDC(NDS)-0833, 2021). A site's number counts its element's sites in the structure's order.", "The gradients are those of the magnetic state, whose order, uneven filling of the orbitals or slight distortion can give a site a gradient or an asymmetry that the structure's symmetry forbids. Where it makes a site's atoms differ, the largest is given. An NQR line leaves out the hyperfine field of that order, which would split it.", "The remaining notes are on the crystal's structure and ground state.", "r²SCAN can give a metal moments that are too large, or that the real one lacks, and can choose the wrong order."], "caution": "Some of these results are doubtful; see the notes after them.", "structure": {"cell": {"a": 2.791, "c": 10.522}, "sites": [["V", "1a", 0, 0, 0], ["Pd", "1d", 0.5, 0.5, 0.5], ["Pd", "2h", 0.5, 0.5, 0.1731], ["Cu", "2g", 0, 0, 0.3399]], "relaxed_in": "r²SCAN", "starting_structure": "a calculated one from the Alexandria database"}, "values": {"sites": {"V": {"Vzz_1e21_V_per_m2": 2.9, "asymmetry": 0.3, "isotope": "51V", "quadrupole_coupling_size_MHz": 3.65, "highest_NQR_line_MHz": 0.775}, "Pd1": {"Vzz_1e21_V_per_m2": 3.36, "asymmetry": 0.07, "isotope": "105Pd", "quadrupole_coupling_size_MHz": 53.6, "highest_NQR_line_MHz": 16.1}, "Pd2": {"Vzz_1e21_V_per_m2": 4.36, "asymmetry": 0.4, "isotope": "105Pd", "quadrupole_coupling_size_MHz": 69.5, "highest_NQR_line_MHz": 20.2}, "Cu": {"Vzz_1e21_V_per_m2": -0.61, "asymmetry": 0.8, "Vzz_axis": "along c", "isotope": "63Cu", "quadrupole_coupling_size_MHz": 3.27, "highest_NQR_line_MHz": 1.8}}}, "ground_state": {"method": "r²SCAN", "program": "our DFT code", "energy_above_hull_meV_per_atom": 30, "magnetic_order": "antiferromagnetic"}, "notes_on_the_results": {"notes": ["By Löwdin's projections, Cu's d orbitals hold 9.78 electrons, and dxy + dx²−y² − (dxz + dyz)/2 − dz² is 0.00, with z along the axis of Vzz. These counts move charge from anions to cations, so they compare only between sites with like neighbours, and to about 0.03 electron. A positive imbalance makes Vzz more positive, but uneven p orbitals, which aren't counted, often outweigh it.", "The gradient at Pd1 and Pd2 is what is left of large parts that cancel. In our repeats of gradients over 0.3 × 10²¹ V/m² that passed our other checks, our DFT code's and VASP's sizes differed by over a quarter at 3 of 36 sites of Pd and 12 of 55 of Pt.", "At V, Pd1 and Pd2, a coarser mesh of k-points may change the gradient by up to a quarter, or by 0.04 × 10²¹ V/m² where it is small.", "The remaining notes are on the crystal's structure and ground state.", "In its magnetic order, a distortion strains the crystal by up to 0.5%, which is averaged out in the structure that is given."]}, "run_times": {"this_property": ["Our DFT code, r²SCAN single point with electric field gradients, 2 runs (12 atoms, spin-polarised): 60 s (546 k-points) and 1.9 min (1,140 k-points) on 16 vCPUs (AMD EPYC).", "Our DFT code, r²SCAN single point (12 atoms, 546 k-points, spin-polarised): 58 s on 16 vCPUs (AMD EPYC).", "Together these used 62 vCPU-minutes."]}}